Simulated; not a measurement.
{"formula": "Zn3OF4", "space_group": "Cc", "property": "spin–orbit splittings at the band edges", "method": {"name": "r²SCAN with spin–orbit coupling", "program": "dft", "known_error": "In our tests on 11 semiconductors with no atom heavier than tellurium, r²SCAN's split-off energies were typically 5% under the measured ones (in Carrier and Wei, arXiv:cond-mat/0403409), while its gaps are usually too narrow, and its spin splittings have had only one test against measurement (Sakano et al., arXiv:1205.3005)."}, "notes": ["The bands, and so the gap, were made self-consistent with spin–orbit coupling, with no atom moved.", "Coordinates of k are in the reciprocal axes of the conventional cell.", "The remaining notes are on the crystal's structure and ground state.", "The gap of a halide in r²SCAN is typically 25 to 35% too narrow, by our tests."], "structure": {"cell": {"a": 10.22, "b": 5.294, "c": 7.334, "beta": 110.63}, "sites": [["Zn", "4a", 0, 0.0063, 0], ["Zn", "4a", 0.1255, 0.4791, 0.2233], ["Zn", "4a", 0.3392, 0.0053, 0.2684], ["O", "4a", 0.1678, 0.16, 0.1479], ["F", "4a", 0.0631, 0.3505, 0.4464], ["F", "4a", 0.3124, 0.3556, 0.8497], ["F", "4a", 0.3908, 0.1663, 0.5466], ["F", "4a", 0.489, 0.2716, 0.2438]], "relaxed_in": "r²SCAN", "starting_structure": "a calculated one from the Alexandria database"}, "values": {"r²SCAN_gap_without_the_coupling_eV": 2.55, "r²SCAN_gap_with_the_coupling_eV": 2.55, "valence_top_at": "near k = (1, 0.03, 0)", "conduction_bottom_at": "Γ", "valence_spin_splitting_meV": 0, "valence_spin_splitting_coefficient_α_eV_Å": "under 0.05", "conduction_spin_splitting_meV": 0, "conduction_spin_splitting_coefficient_α_eV_Å": "under 0.05"}, "ground_state": {"method": "r²SCAN", "program": "dft", "energy_above_hull_meV_per_atom": 95, "magnetic_order": "none"}, "notes_on_the_results": {"notes": ["Without the coupling, neither edge is a threefold level that lies clear of the other bands, so no split-off energy is given.", "Spins at the valence edge: the band's two branches lie within 1 meV of each other. Near the zone-boundary point k = (1, 0, 0) they have no splitting that is linear in k, or one with a coefficient under 0.05 eV Å.", "Spins at the conduction edge: the band's two branches lie within 1 meV of each other. Near Γ they have no splitting that is linear in k, or one with a coefficient under 0.05 eV Å."]}, "run_times": {"this_property": ["r²SCAN+SOC single point with band energies (16 atoms, 72 k-points, with a search for the band edges over many further k-points): 36 s on 16 vCPUs (AMD EPYC)."]}}